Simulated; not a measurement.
{"formula": "SrLaGa2", "space_group": "P2_1/m", "property": "optical response and colour of a metal", "method": {"name": "r²SCAN", "program": "dft", "known_error": "In our tests on 21 metals, its reflectance near 633 nm missed the measured one by 4 percentage points in the median, but by 19 to 28 in copper, TiN and AuAl₂, and in an earlier test by 38 in VN."}, "notes": ["The spectrum is that of independent particles, without local fields or spin–orbit coupling. The free electrons' damping isn't calculated, but taken as 0.1 eV. The transitions between bands are smeared by 0.1 eV, and their lifetimes, which would smooth peaks and dips, are left out.", "A reflectance is a flat surface's at normal incidence, and the colour is that of its mirror reflection in daylight. They and ε are means over polarisations. The film is free-standing and has that mean ε, and the sunlight is AM1.5G. The sphere is far smaller than the wavelength, and a value for a range is a mean over photon energy. The dip is the lowest clear local minimum from 390 to 750 nm, and its place is only rough.", "r²SCAN misplaces the f levels of La, so the transitions from or to them are unreliable.", "The lowest plasmon is taken as the first energy at which ε₁ rises through zero with an ε₂ under 2, or under 5 if that zero is sharp. The strongest peak of energy loss can lie far higher. Over 8 eV ε₁ often grazes zero, so the plasmon can be many eV wide, and another zero could have counted. Its energy hasn't been tested against measurement."], "values": {"unscreened_plasma_energy_of_free_electrons_eV": 1.93, "least_unscreened_plasma_energy_over_polarisations_eV": 1.38, "polarisation_of_plasmon_and_onset": "in the direction in which the crystal conducts best", "lowest_plasmon_eV": 11.53, "interband_onset_eV": null, "reflectance_percent": {"450 nm": 54, "550 nm": 50, "633 nm": 45, "650 nm": 45}, "permittivity_at_633_nm": {"ε1": 5.2, "ε2": 15}, "dip_in_reflectance": {"wavelength_nm": 650, "reflectance_percent": 45}, "interband_ε2": {"0.5 eV": 38, "0.75 eV": 34, "1 eV": 22, "1.25 eV": 18, "1.5 eV": 19, "2 eV": 16, "3 eV": 7.5, "5 eV": 7.2}, "colour_CIELAB": {"L*": 76, "a*": -2, "b*": -3, "C*": 4}, "sunlight_absorbed_by_an_opaque_piece_percent": 50, "daylight_through_a_10_nm_film_percent": 26, "width_of_hyperbolic_range_eV": 0.0, "absorption_of_a_small_sphere_in_water_um2_per_um3": {"400 to 700 nm": 20, "700 to 1350 nm": 6.5}, "mean_interband_ε2_from_800_to_2500_nm": 26}, "structure": {"cell": {"a": 6.35, "b": 4.362, "c": 9.164, "beta": 110.93}, "sites": [["Sr", "2e", 0.2239, 0.25, 0.4323], ["La", "2e", 0.2193, 0.25, 0.9281], ["Ga", "2e", 0.6244, 0.25, 0.2614], ["Ga", "2e", 0.6334, 0.25, 0.8009]], "relaxed_in": "r²SCAN", "starting_structure": "a calculated one from the Alexandria database"}, "ground_state": {"method": "r²SCAN", "program": "dft", "energy_above_hull_meV_per_atom": 20, "magnetic_order": "none"}, "notes_on_the_results": {"notes": ["The free electrons' plasma energy is 1.93 eV (2.4 along b, 1.9 at 26° from c and 1.4 at 47° from a). The plasmon is given for light polarised in the direction in which the crystal conducts best. That polarisation's ε₁ first rises through zero at 0.28 eV, but with an ε₂ of 46 that is too damped to count as a plasmon. The lowest zero that is sharp, or has little loss, is the plasmon at 11.53 eV.", "Up to 8 eV, the mean ε₂ of the transitions between bands has local peaks of 38 at 0.6 eV and 8.2 at 4.6 eV. For light polarised in the direction in which the crystal conducts best, the ε₂ of the transitions between bands is already over 1 at 0.3 eV, the lowest energy that is looked at, so no onset is given. A clear window, in which it stays under 1 just above the plasmon, is looked for only where the plasmon lies under 5 eV.", "At 633 nm, depending on the polarisation, the reflectance runs from 42 to 48%, a contrast of 5 points by the unrounded values.", "The absorption of a small sphere of it in water has no strong, clear peak between 0.5 and 5 eV, but rises to 69 μm² per μm³ by 5 eV. The sphere's plasmon needs ε₁ near −3.5 and a small ε₂.", "From 2.99 eV to 4.12 eV, ε₁ is negative for one polarisation and positive for another, and that is the widest of several such stretches. But to count as hyperbolic it has to be larger in size than ε₂ in both, and no such range is 0.05 eV wide. Within that stretch it comes nearest at 3.56 eV, where ε is −1.7 + 7.0i along b and 1.7 + 6.8i at 3° from c."]}, "run_times": {"this_property": ["r²SCAN single point with independent-particle optics (8 atoms, 240 k-points, 120-point k-mesh for the optics, 147 bands, k·p interpolation between the k-points): 2.5 min on 4 vCPUs (AMD EPYC)."]}}